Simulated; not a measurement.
{"formula": "RhPdZnAl", "space_group": "P4mm", "property": "vacancy", "of": {"defect": "Pd vacancy", "charge": 0}, "method": {"name": "r²SCAN supercell, relaxed in a fixed cell", "program": "dft", "known_error": "In 25 pure metals the vacancy's energy was 0.3 eV from the measured one on average and up to 1.1 eV off; no alloy or metallic compound was checked, and of magnetic compounds only two oxides, whose O vacancies were 0.3 and 0.9 eV too high."}, "notes": ["It is in a supercell of 64 atoms that repeats every 10.4 Å.", "In the compound the chemical potential of Pd is at most its element's, and wherever it is lower, the vacancy costs less by as much."], "values": {"formation_energy_with_its_atom_put_in_its_element_eV": 1.6, "the_same_with_no_atom_moved_eV": 1.78, "element_as": "fcc Pd (space group Fm-3m, ferromagnetic in r²SCAN, unlike the real metal; the moments lower that metal by about 10 meV per Pd atom)", "change_of_net_moment_muB": 0.0}, "structure": {"cell": {"a": 3.022, "c": 5.955}, "sites": [["Rh", "1a", 0, 0, 0], ["Pd", "1a", 0, 0, 0.4887], ["Zn", "1b", 0.5, 0.5, 0.7481], ["Al", "1b", 0.5, 0.5, 0.2322]], "relaxed_in": "r²SCAN", "starting_structure": "a calculated one from the Alexandria database"}, "ground_state": {"method": "r²SCAN", "program": "dft", "energy_above_hull_meV_per_atom": 54, "magnetic_order": "none"}, "notes_on_the_results": {"notes": ["Relaxing moves the nearest atoms: 4 Al by 0.05 Å inwards; 4 Zn by 0.13 Å inwards; 2 Rh by 0.02 Å outwards on average; 4 Pd by 0.03 Å outwards.", "A learned potential (PET-OMat) gave DFT its first guess, and found no other low minimum by pushing the atoms around this vacancy."]}, "run_times": {"this_property": ["The learned potential PET-OMat, relaxations of a supercell with a vacancy (63 atoms, 1 defect position): 34 s on 16 vCPUs (AMD EPYC).", "r²SCAN relaxation in a fixed cell, 2 runs (3×3×3 k-mesh): 20 s (63 atoms, 3 steps) and 22 s (64 atoms, 4 steps) on 16 vCPUs (AMD EPYC).", "r²SCAN single point, 4 runs (63 atoms): from 19 s (3×3×3 k-mesh) to 67 s (192 k-points) on 16 vCPUs (AMD EPYC), summing to 2.8 min.", "r²SCAN single point, 2 runs (4 atoms): 5 s (432 k-points) and 27 s (3,072 k-points) on 4 vCPUs (Intel Xeon).", "Together these used 67 vCPU-minutes.", "Its runs, timed or not, include those on the perfect crystal, but not any shared ones behind its element's energy."]}}